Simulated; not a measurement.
{"formula": "CuIn2S4", "space_group": "Imma", "property": "orbital make-up of the electronic states", "method": {"name": "r²SCAN, with Löwdin's projections of the states", "program": "our DFT code", "known_error": "In our tests on 61 crystals, our DFT code and VASP agreed within 0.05 eV on a centre and 1 point on a share nine times in ten, but another choice of orbitals often changes a share by 10 to 60% of itself, and typically moves a centre by 0.1 eV, or by 0.3 for an early metal's d and 0.7 for a metal's p."}, "notes": ["Our DFT code projects the states on free atoms' orbitals, made orthogonal by Löwdin's method, and our own script averages over energy, so counts and shares are approximate.", "A shell's centre is the mean energy of the middle 80% of its filled states, over all its element's atoms, and its marks are the means around their 10% and 90% points. Its count includes its share of the bonds, so a formally empty shell has one too.", "Energies are from the valence-band top, and states are counted down to −12 eV, or −17 for In 5s, In 5p and S 3p. A shell may have gaps between its marks, so its centre is a mean and needn't be a level. Weight in a distant band can pull a mark far out, and the centre too.", "The shares of the highest filled and the lowest empty state are means over any states that are degenerate with them. Those within 0.3 eV can differ, since a flatter band nearby can outweigh that state.", "The rest of the states lies in shells that aren't named, such as most elements' outer s, or in no orbital, as between the atoms. Most metals' empty p shells aren't projected on, so their neighbours' counts and shares take in part of that weight.", "These states are calculated without spin–orbit coupling, which would split In 5p.", "The remaining notes are on the crystal's structure and ground state.", "r²SCAN can choose the wrong magnetic order, or give one to a crystal that really has none."], "caution": "The crystal's structure or ground state is in some doubt; see the notes after the results.", "values": {"filled_shells": {"Cu 3d": {"electrons_per_atom": 9.5, "centre_eV": -2.47, "lower_mark_eV": -4.0, "upper_mark_eV": -1.1}, "In 5s": {"electrons_per_atom": 0.9, "centre_eV": -6.41, "lower_mark_eV": -13.0, "upper_mark_eV": -3.2}, "In 5p": {"electrons_per_atom": 1.5, "centre_eV": null, "lower_mark_eV": null, "upper_mark_eV": -1.6}, "S 3p": {"electrons_per_atom": 4.7, "centre_eV": -2.71, "lower_mark_eV": -5.4, "upper_mark_eV": -0.7}}, "shares_within_0.3_eV_of_the_valence_band_top_percent": {"S 3p": 70, "Cu 3d": 23, "In 5p": 2, "In 5s": 1, "the rest": 4}, "shares_within_0.3_eV_of_the_conduction_band_bottom_percent": {"S 3p": 49, "Cu 3d": 39, "In 5p": 3, "In 5s": 2, "the rest": 6}, "shares_of_the_highest_filled_state_percent": {"S 3p": 74, "Cu 3d": 20, "In 5p": 2, "the rest": 4}, "shares_of_the_lowest_empty_state_percent": {"S 3p": 44, "Cu 3d": 41, "In 5p": 4, "In 5s": 3, "the rest": 7}}, "structure": {"cell": {"a": 7.135, "b": 7.363, "c": 11.407}, "sites": [["Cu", "4c", 0.25, 0.25, 0.25], ["In", "4a", 0, 0, 0], ["In", "4e", 0, 0.25, 0.6467], ["S", "8h", 0, 0.0397, 0.2356], ["S", "8i", 0.2498, 0.25, 0.0036]], "relaxed_in": "r²SCAN", "starting_structure": "a calculated one from the Alexandria database"}, "ground_state": {"method": "r²SCAN", "program": "our DFT code", "energy_above_hull_meV_per_atom": 80, "magnetic_order": "antiferromagnetic"}, "notes_on_the_results": {"notes": ["Part of In 5p lies far down, among the s bands, which pull its lower mark down to −13.0 eV, and can pull its centre too, which comes out at −6.13 eV, so neither is given as a value.", "The remaining notes are on the crystal's structure and ground state.", "Another structure of this formula, one from the Materials Project in space group Fd-3m, lies 14 meV per atom below the crystal.", "In its magnetic order, a distortion shifts atoms by up to 0.06 Å, which is averaged out in the structure that is given.", "Without a U, the gap in r²SCAN of a compound with moments on an open d shell can be several times too narrow."]}, "run_times": {"this_property": ["Our DFT code, r²SCAN single point with density of states (28 atoms, 48 k-points, 384-point k-mesh for the density of states, spin-polarised): 13 min on 16 vCPUs (Intel Xeon)."]}}